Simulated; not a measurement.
{"formula": "Fe2BP3O12", "space_group": "P6_3/m", "property": "vacancy", "of": {"defect": "O vacancy", "site": ["O", "12i", 0.1629, 0.7298, 0.5798], "charge": 0}, "method": {"name": "r²SCAN+U (U = 2.5 eV on Fe) supercell, relaxed in a fixed cell", "program": "dft", "known_error": ""}, "notes": ["It is in an antiferromagnetic supercell of 108 atoms that repeats every 11.0 Å.", "With a U, the energy of elemental O has a shift that is fitted to measured formation enthalpies.", "In the compound the chemical potential of O is at most its element's, and wherever it is lower, the vacancy costs less by as much.", "Only the neutral defect was calculated, though in a crystal with a gap a charged one may cost less.", "An element's sites are numbered in the order in which the structure lists them.", "The remaining notes are on the crystal's structure and ground state.", "In our tests on oxides, the gap in r²SCAN with a U missed measured ones by 0.5 eV on average, and was about as often too wide as too narrow.", "r²SCAN+U can choose the wrong magnetic order, or give one to a crystal that really has none."], "caution": "Some of these results are doubtful; see the notes after them.", "structure": {"cell": {"a": 8.037, "c": 7.44}, "sites": [["Fe", "4f", "1/3", "2/3", 0.0485], ["B", "2a", 0, 0, 0.25], ["P", "6h", 0.3601, 0.0452, 0.25], ["O", "6h", 0.0577, 0.1903, 0.25], ["O", "6h", 0.1251, 0.5219, 0.25], ["O", "12i", 0.1629, 0.7298, 0.5798]], "relaxed_in": "r²SCAN+U (U = 2.5 eV on Fe)", "starting_structure": "a measured one from the Crystallography Open Database"}, "values": {"formation_energy_with_its_atom_put_in_its_element_eV": 4.61, "element_as": "O₂'s fitted energy", "change_of_net_moment_muB": 0.0}, "ground_state": {"method": "r²SCAN+U", "program": "dft", "energy_above_hull_meV_per_atom": 0, "magnetic_order": "antiferromagnetic"}, "notes_on_the_results": {"notes": ["Of the sites that DFT relaxed, the cheapest is O3.", "Relaxing moves the nearest atom, P, by 0.30 Å inwards. The distances that shorten by 0.4 Å or more, to under 3.6 Å, are 1 Fe–P from 3.26 to 2.77 Å, 1 O–P from 3.94 to 3.52 Å, 1 O–O from 3.86 to 3.45 Å and 1 O–O from 3.96 to 3.53 Å.", "The crystal's gap in r²SCAN+U is 2.99 eV, and the vacancy leaves 1.0 electrons in it, about 0.5 eV above the valence band, and 1.0 electrons in it, about 0.9 eV above the valence band.", "Taken as a simple anion's, the vacancy frees two electrons. A U can hold them on single atoms, so relaxations were started with them on chosen atoms, and with none chosen. In the lowest, no single atom with a U takes up much of them. Every start ended in that state. Other placements may be lower.", "A learned potential (PET-OMat) gave DFT its first guesses, and found no other low minimum by pushing the atoms around this vacancy. Also relaxed: O2, 0.38 eV higher (its largest move is P's 0.26 Å and its highest filled level lies about 1.1 eV above the valence band); O1, 0.41 eV higher (its largest move is O's 0.61 Å and its shortest new contact is B–P at 2.04 Å)."]}, "run_times": {"this_property": ["The learned potential PET-OMat, relaxations of a supercell with a vacancy (107 atoms, 3 defect positions): 2.8 min on 16 vCPUs (AMD EPYC).", "r²SCAN+U relaxation in a fixed cell, 10 runs (9 k-points, spin-polarised): from 2.0 min (107 atoms, 6 steps) to 4.8 min (107 atoms, 8 steps) on 16 vCPUs, summing to 31 min.", "r²SCAN+U single point, 3 runs (spin-polarised): from 11 s (36 atoms, 3×3×3 k-mesh) to 3.9 min (107 atoms, 3×3×3 k-mesh) on 16 vCPUs, summing to 4.3 min.", "Together these used 10 vCPU-hours.", "Its runs, timed or not, include those on the perfect crystal, but not any shared ones behind its element's energy."]}}